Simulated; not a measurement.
{"formula": "SrCu2O3", "space_group": "Cmmm", "property": "pair of antisites", "of": {"defect": "Cu and Sr on each other's sites", "ends_as": "another defect, in which an exchanged atom lies far from the site that it was given", "charge": 0}, "method": {"name": "r²SCAN supercell, relaxed in a fixed cell", "program": "dft", "known_error": "It wasn't checked against measurement; in seven tests a larger cell changed it by up to 0.34 eV, and may change it by more where the two atoms aren't neighbours or leave their sites."}, "notes": ["Two nearby atoms of unlike elements, from among Cu and Sr, were exchanged in an antiferromagnetic supercell of 96 atoms that repeats every 10.5 Å, and all atoms were relaxed in the fixed cell.", "Only the neutral defect was calculated, though in a crystal with a gap a charged one may cost less.", "The remaining notes are on the crystal's structure and ground state.", "The measured crystal that matches it was made under high pressure, and may be only metastable at normal pressure.", "r²SCAN can choose the wrong magnetic order, or give one to a crystal that really has none."], "caution": "Some of these results are doubtful; see the notes after them.", "values": {"energy_to_exchange_two_nearby_atoms_eV": 2.49}, "structure": {"cell": {"a": 3.92, "b": 11.526, "c": 3.504}, "sites": [["Sr", "2a", 0, 0, 0], ["Cu", "4j", 0, 0.3347, 0.5], ["O", "2c", 0.5, 0, 0.5], ["O", "4j", 0, 0.1703, 0.5]], "relaxed_in": "r²SCAN", "starting_structure": "a calculated one from the Materials Project"}, "ground_state": {"method": "r²SCAN", "program": "dft", "energy_above_hull_meV_per_atom": 8, "magnetic_order": "antiferromagnetic"}, "notes_on_the_results": {"notes": ["The pair is Cu–Sr (3.25 Å), whose exchange takes 2.49 eV.", "The exchanged Sr ends 1.3 Å and the exchanged Cu ends 1.8 Å from the site that it was given, so the energy is that of what the swap turns into, and not of a plain pair of antisites. The distances that shorten by 0.4 Å or more, to under 3.6 Å, are 1 Cu–Sr from 3.50 to 2.75 Å, 2 Cu–O from 2.63 to 1.83 Å, 4 Cu–Cu from 3.25 to 2.69 Å, 2 Cu–Cu from 4.24 to 2.75 Å, 1 O–Sr from 4.01 to 2.77 Å, 1 Cu–Sr from 4.46 to 3.47 Å and 8 more, which may include new bonds. Besides, 1 Cu and 1 Sr move by 1.3 to 1.8 Å.", "The exchanged atoms' moments: Cu +0.0 μB, against +0.5 on its own site. Each is counted in a sphere whose size follows the atom's shortest bond, so part of a change can come from that. The crystal's gap in r²SCAN is 1.10 eV, and the swap leaves 2.0 empty states in it, about 0.6 eV above the valence band.", "A learned potential (PET-OMat) gave DFT its first guess. It also pushed the atoms around this pair to look for other minima, and the lowest that it reached in that way led DFT to the form that counts. Also relaxed: the same pair from its first guess, 0.11 eV higher.", "The remaining notes are on the crystal's structure and ground state.", "The crystal's relaxation began in space group Pmmn with 12 atoms in the primitive cell, and ended within 0.03 Å of the higher symmetry of space group Cmmm.", "Without a U, the gap in r²SCAN of a compound with moments on an open d shell can be several times too narrow."]}, "run_times": {"this_property": ["The learned potential PET-OMat, relaxations of a supercell with an antisite pair (96 atoms, 1 defect position): 2.8 min on 16 vCPUs (AMD EPYC).", "r²SCAN relaxation in a fixed cell, 3 runs (96 atoms, 4 k-points, spin-polarised): from 85 s (5 steps) to 1.8 min (6 steps) on 16 vCPUs (AMD EPYC), summing to 4.7 min.", "r²SCAN single point, 6 runs (spin-polarised): from 16 s (24 atoms, 64 k-points) to 3.3 min (96 atoms, 16 k-points) on 16 vCPUs, summing to 10 min.", "r²SCAN single point (24 atoms, 16 k-points, spin-polarised): 15 s on 4 vCPUs (AMD EPYC).", "Together these used 4.7 vCPU-hours.", "Its runs, timed or not, include those on the perfect crystal."]}}